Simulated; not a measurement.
{"film": "amorphous Ga–Zn oxide (Ga:Zn = 2:1)", "defect": "an oxygen vacancy", "method": "Plane-wave PAW DFT in VASP 6.6.1, with the potentials In_d, Ga_d_GW, Zn, O and H, at 450 eV, in a periodic amorphous cell of about 72 metal atoms, made self-consistent at the one k-point (¼, ¼, ¼). Each run begins with a rough one in PBEsol, which in a charged cell gives a BRMIX warning, as it starts from neutral atoms. Every run is a single point at a structure that r²SCAN relaxed in our DFT code, in a cell that a learned potential had quenched. A defect's structure is a minimum from a search about one site. It needn't be the lowest there, nor its charge the stable one. The cell has one defect for about 100 O, and a uniform background cancels any charge. Its O are matched to the perfect film's by the least movement, which also names any vacant site, and a distance from the defect is from the nearest of that site and its H. r²SCAN and LAK are meta-GGAs, and HSE06 is a screened hybrid. A shift is a core electron's binding energy, as XPS sees it, less its element's mean in the perfect cell. An initial-state shift has no hole, and is that of the depth of r²SCAN's 1s level, for the metals too. A shift with the hole comes from the cost in total energy of taking an electron from one atom's O 1s, In 3d, Ga 2p or Zn 2p shell and out of the cell, while the valence electrons relax, without spin, and the atoms and the other core electrons are held. That cost less the 1s level's depth is set against its mean over eight O, or two atoms of that metal, drawn at random from the perfect cell, and the difference is added to the initial-state shift. A defect's cell is aligned with the perfect one on the levels of the half of the atoms that lie furthest from the defect. The atoms described are any hydroxyl's O, the nearest metal to any H on metal and, where electrons are trapped, the nearby metal or pair of metals whose spheres gain most s electrons in r²SCAN. Beside an H, those must also match the metals that hold the electrons in our DFT code. If that leaves no O or no metal, the most changed one is added, which is that within 4 Å whose 1s level the defect moves most, up or down. In, Ga and Zn count as bonded to O within 2.65, 2.35 and 2.5 Å, and to H within 2.45, 2.2 and 2.25, and H to O within 1.3.", "film's_making": "The film is modelled by 8 cubic, periodic and stoichiometric cells of 168 atoms, with no surface and no hydrogen of their own. A learned potential cooled each from a melt, at 10 K/ps from 1,900 to 700 K, at no pressure. r²SCAN relaxed the cells to zero pressure, though a cube keeps a shear stress of about 1 GPa, and aged them: it put a vacancy (neutral, and +2) or a proton at each O, or a hydride beside each metal atom, relaxed, undid that and relaxed again, and kept any form that was over 0.04 eV lower with no O–O or metal–metal bond. A wider search can still find lower ones. A sputtered or ALD film isn't made so, and its structure may differ.", "known_errors": "An initial-state shift can have the wrong sign beside a defect: in our first 450 or so defects, r²SCAN's hole added 0.4 to 1.0 eV at a hydroxyl, and took 0.3 to 1.0 eV from a metal with trapped electrons, 0.2 ± 0.1 from a hydride's metal and 0.1 ± 0.2 from an O beside a vacancy. Beside a charged defect that was alone, with no free carriers, the shifts would be roughly 0.2 eV higher for each positive charge and lower for each negative one, which can be 100% of them, and that isn't added. The few drawn atoms leave the zero of the shifts with a hole unsure by about 0.04 eV, or 8% of a shift of 0.5 eV. In five defects' cells, a cutoff of 600 eV or four k-points moved r²SCAN's shifts by at most 0.01 eV, or 2% of their mean size. Between gases, such shifts were within about 5% of those of PySCF with all electrons, though each metal had only two or three gases. No larger cell was tried, and no second code has repeated a film.", "lab_check": "Against hydroxyls' measured O 1s shifts in eight crystalline hydroxides and oxyhydroxides, r²SCAN's were 14% (0.16 eV) off on average, mostly too small, which passes our bar of 25%. LAK's and HSE06's were 12% off. In amorphous InGaZnO₄, ZnGa₂O₄ and ZnAl₂O₄, seven separations of O 1s from a metal's line, less the same in that metal's own oxide, were 92% (0.23 eV) off in r²SCAN, which misses that bar, though the sources themselves scatter by 0.1 to 0.3 eV. The shifts of metal–metal bonds in GaSe and InSe had the right sign and were 33% too small, but are too few for a test. No shift at a vacancy or a hydride was checked.", "series": "XPS shifts: oxygen vacancies in amorphous Ga–Zn oxide (Ga:Zn = 2:1)", "cell": {"name": "cell 8, site 160", "atoms_with_no_defect": "Ga48 Zn24 O96", "side_Å": 12.94, "film's_density_g/cm³": 5.08}, "charge": "+2", "metals_about_the_vacant_site_in_the_perfect_film": "Ga2Zn", "atoms_within_4_Å_of_the_defect_or_described_below,_by_their_numbers_in_this_cell,_xyz_in_Å": "the vacant site: 0.00 0.00 0.00; Zn 60: 0.56 1.69 -0.66; Ga 33: 0.88 -1.69 -0.29; O 108: 1.91 -0.12 -0.60; O 165: -0.87 -2.36 -0.19; O 100: -2.24 -0.21 1.65; O 152: -1.19 2.28 -1.19; O 91: 0.51 -1.65 2.43; Ga 19: -2.46 -1.62 0.48; O 74: 1.00 2.67 0.95; O 83: 1.08 -2.02 -2.10; Zn 69: -0.99 -0.54 3.07; O 151: 2.57 0.55 2.09; O 137: -3.19 -0.73 -0.96; Ga 7: 3.45 0.37 0.52; O 98: 1.90 -2.95 0.57; Ga 29: 2.40 -0.70 -2.55; Ga 46: 1.37 1.98 2.65; O 158: 1.84 2.64 -1.70; O 89: -1.46 0.07 -3.38; Ga 23: -1.90 1.73 -2.75; O 136: 0.54 0.62 3.67; Ga 0: 2.00 -0.75 3.30; O 92: 1.40 0.41 -3.65", "atoms": [{"line": "O 1s of atom 108", "is": "the most changed O within 4 Å", "neighbours_(and_how_many_O_each_metal_has)": "Ga at 1.91 Å (4 O), Ga at 1.97 Å (4 O), Ga at 2.09 Å (5 O), Zn at 2.25 Å (4 O)", "from_the_defect_Å": 2.0, "in_the_perfect_film": "Ga at 1.84 Å (4 O), Ga at 1.86 Å (5 O), Ga at 1.96 Å (5 O)", "moved_from_there_Å": 0.91, "initial-state_shift_in_r²SCAN_eV": 1.3, "of_which_the_change_from_the_perfect_film_eV": 1.39, "shift_with_the_hole_eV": {"r²SCAN": 0.96, "LAK": 0.97, "HSE06": 1.01}}, {"line": "Ga 2p of atom 33", "is": "the most changed metal within 4 Å", "neighbours": "O at 1.83, 1.85, 1.88 and 1.91 Å; nearest metal Ga at 2.90 Å", "from_the_defect_Å": 1.93, "in_the_perfect_film": "O at 1.84, 1.87, 1.87, 1.96 and 2.10 Å; nearest metal Ga at 2.81 Å", "moved_from_there_Å": 0.17, "initial-state_shift_in_r²SCAN_eV": 0.92, "of_which_the_change_from_the_perfect_film_eV": 1.03, "shift_with_the_hole_eV": {"r²SCAN": 0.83, "LAK": 0.86, "HSE06": 0.9}}], "other_atoms_within_4_Å": {"columns": "the atom (and its neighbours), its distance from the defect in Å, its initial-state shift in r²SCAN, and the change in that from the perfect film, in eV", "rows": ["Zn 60 (4 O) 1.90 0.14 0.60", "O 165 (Ga3) 2.53 0.92 0.92", "O 100 (Ga2Zn) 2.79 0.18 0.06", "O 152 (GaZn2) 2.83 -0.13 0.27", "O 91 (Ga2Zn) 2.98 0.21 0.46", "Ga 19 (4 O) 2.99 0.23 0.38", "O 74 (Ga2Zn) 3.01 -0.27 -0.12", "O 83 (Ga3) 3.11 0.31 0.48", "Zn 69 (4 O) 3.27 -0.06 0.11", "O 151 (Ga3) 3.36 -0.07 -0.04", "O 137 (Ga2Zn) 3.41 0.07 -0.03", "Ga 7 (4 O) 3.51 0.29 0.48", "O 98 (Ga3) 3.56 0.67 0.27", "Ga 29 (5 O) 3.57 0.31 0.51", "Ga 46 (5 O) 3.58 -0.22 -0.20", "O 158 (Ga2Zn) 3.64 -0.61 -0.16", "O 89 (Ga2Zn) 3.68 0.15 0.01", "Ga 23 (4 O) 3.76 0.03 -0.03", "O 136 (Ga2Zn2) 3.77 -0.12 0.06", "Ga 0 (5 O) 3.93 -0.18 0.10", "O 92 (Ga3) 3.93 0.17 0.09"]}, "initial-state_shifts_in_r²SCAN_of_the_cell's_95_O": {"mean_change_from_the_perfect_film_of_the_14_within_4_Å_eV": 0.26, "greatest_eV": {"here": 1.3, "at_the_same_sites_in_the_perfect_film": 0.85}, "number_over_+0.8_eV": {"here": 3, "at_the_same_sites_in_the_perfect_film": 1}}, "rough_addition_to_the_shifts_beside_the_defect_if_it_were_alone,_with_no_background_or_free_carriers,_as_a_point_charge_in_the_film's_calculated_static_permittivity_eV": 0.5, "mean_seconds_for_one_hole_on_16_vCPUs,_with_the_last_two_starting_from_r²SCAN's_orbitals": {"the start in PBEsol": 250, "r²SCAN": 268, "LAK": 240, "HSE06": 2447}, "run_times": ["r²SCAN ground state, with core levels and field gradients, in VASP, 2 runs (167 to 168 atoms): 508 to 736 s each on 16 vCPUs (AMD EPYC, Intel Xeon).", "single points with a core hole in r²SCAN, then LAK, then HSE06, in VASP, 2 runs (167 atoms): 3,073 to 3,340 s each on 16 vCPUs (Intel Xeon).", "LAK ground state, with core levels and field gradients, in VASP (167 atoms): 437 s on 16 vCPUs (Intel Xeon).", "HSE06 ground state, with core levels and field gradients, in VASP (167 atoms): 3,480 s on 16 vCPUs (AMD EPYC)."]}